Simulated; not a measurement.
{"formula": "La8Ag2Zn", "space_group": "C2/m", "property": "electric field gradients and quadrupole couplings", "method": {"name": "r²SCAN", "program": "dft", "known_error": "In our tests on 74 crystals, 83 quadrupole couplings of various elements lay typically 10% from the measured ones, and within 25% four times in five, though small ones can be far off."}, "notes": ["The gradients are for atoms at rest. Vzz is the tensor's principal value of largest size. A coupling is the size of eQVzz/h, for the isotope's tabulated quadrupole moment Q (Stone, IAEA, INDC(NDS)-0833, 2021). A site's number counts its element's sites in the structure's order."], "caution": "Some of these results are doubtful; see the notes after them.", "structure": {"cell": {"a": 19.068, "b": 5.374, "c": 7.195, "beta": 109.46}, "sites": [["La", "4i", 0.0872, 0, 0.4676], ["La", "4i", 0.1694, 0, 1.0052], ["La", "4i", 0.302, 0, 0.6744], ["La", "4i", 0.4808, 0, 0.2187], ["Ag", "4i", 0.3289, 0, 0.2722], ["Zn", "2a", 0, 0, 0]], "relaxed_in": "r²SCAN", "starting_structure": "a calculated one from the Alexandria database"}, "values": {"sites": {"La1": {"Vzz_1e21_V_per_m2": -5.2, "asymmetry": 0.86, "Vzz_axis": "towards a neighbouring Zn", "isotope": "139La", "quadrupole_coupling_size_MHz": 25.9, "highest_NQR_line_MHz": 5.11}, "La2": {"Vzz_1e21_V_per_m2": -10.6, "asymmetry": 0.17, "Vzz_axis": "along a (towards a neighbouring Zn)", "isotope": "139La", "quadrupole_coupling_size_MHz": 53.0, "highest_NQR_line_MHz": 11.3}, "La3": {"Vzz_1e21_V_per_m2": 8.73, "asymmetry": 0.53, "Vzz_axis": "along b", "isotope": "139La", "quadrupole_coupling_size_MHz": 43.5, "highest_NQR_line_MHz": 9.04}, "La4": {"Vzz_1e21_V_per_m2": -5.95, "asymmetry": 0.76, "Vzz_axis": "at 14° to its shortest bond (to Ag)", "isotope": "139La", "quadrupole_coupling_size_MHz": 29.6, "highest_NQR_line_MHz": 5.96}, "Ag": {"Vzz_1e21_V_per_m2": 8.83, "asymmetry": 0.55}, "Zn": {"Vzz_1e21_V_per_m2": -1.26, "asymmetry": 0.48, "isotope": "67Zn", "quadrupole_coupling_size_MHz": 3.71, "highest_NQR_line_MHz": 1.07}}}, "ground_state": {"method": "r²SCAN", "program": "dft", "energy_above_hull_meV_per_atom": 10, "magnetic_order": "none"}, "notes_on_the_results": {"notes": ["At Ag and Zn, a coarser mesh of k-points may change the gradient by up to a quarter, or by 0.04 × 10²¹ V/m² where it is small.", "Where the asymmetry is near 1, Vzz's sign and axis say little."]}, "run_times": {"this_property": ["r²SCAN single point with electric field gradients, 2 runs (11 atoms): 16 s (240 k-points) and 27 s (576 k-points) on 16 vCPUs (AMD EPYC)."]}}